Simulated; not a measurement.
{"formula": "C6H5AgN2O2S", "space_group": "P2_12_12_1", "property": "spin–orbit splittings at the band edges", "method": {"name": "r²SCAN with spin–orbit coupling", "program": "dft", "known_error": "In our tests on 11 semiconductors with no atom heavier than tellurium, r²SCAN's split-off energies were typically 5% under the measured ones (in Carrier and Wei, arXiv:cond-mat/0403409), while its gaps are usually too narrow, and its spin splittings have had only one test against measurement (Sakano et al., arXiv:1205.3005)."}, "notes": ["The bands, and so the gap, were made self-consistent with spin–orbit coupling, with no atom moved.", "Coordinates of k are in the reciprocal axes of the conventional cell.", "The remaining notes are on the crystal's structure and ground state.", "r²SCAN+rVV10 puts Cu's and Ag's filled d levels too high, so such a compound's gap is typically 0.6 to 1.1 eV too narrow, and can close."], "structure": {"cell": {"a": 4.956, "b": 7.248, "c": 19.721}, "sites": [["Ag", "4a", 0.0837, 0.1243, 0.2022], ["C", "4a", 0.0165, 0.5849, 0.0159], ["C", "4a", 0.0366, 0.3214, 0.6702], ["C", "4a", 0.121, 0.6403, 0.8256], ["C", "4a", 0.1263, 0.9711, 0.3833], ["C", "4a", 0.2189, 0.4524, 0.0127], ["C", "4a", 0.2325, 0.3285, 0.0661], ["O", "4a", 0.0178, 0.5039, 0.854], ["O", "4a", 0.1614, 0.3599, 0.2918], ["N", "4a", 0.0591, 0.3361, 0.118], ["N", "4a", 0.1553, 0.0963, 0.4322], ["H", "4a", 0.0054, 0.1858, 0.5243], ["H", "4a", 0.1367, 0.3309, 0.6212], ["H", "4a", 0.1174, 0.7801, 0.5693], ["H", "4a", 0.1929, 0.3211, 0.7096], ["H", "4a", 0.1442, 0.5529, 0.47], ["S", "4a", 0.1552, 0.0276, 0.8138]], "relaxed_in": "r²SCAN+rVV10", "starting_structure": "a measured one from the Crystallography Open Database"}, "values": {"r²SCAN_gap_without_the_coupling_eV": 2.3, "r²SCAN_gap_with_the_coupling_eV": 2.26, "valence_top_at": "near k = (0.25, 0, 0)", "conduction_bottom_at": "near k = (0.42, 0, 0)", "valence_spin_splitting_meV": 26, "conduction_spin_splitting_meV": 0}, "ground_state": {"method": "r²SCAN+rVV10", "program": "dft", "energy_above_hull_meV_per_atom": 267, "magnetic_order": "none"}, "notes_on_the_results": {"notes": ["Without the coupling, neither edge is a threefold level that lies clear of the other bands, so no split-off energy is given.", "Spins at the valence edge: the band's two branches lie 26 meV apart, with their spins along [1 0 0]. The edge is a valley away from the k-points at which time reversal makes them meet, so it has no linear coefficient. Of such points the band comes nearest to the edge at Γ, 30 meV lower, near which its branches part by 2αk, with α of 0.05 eV Å along [1 0 0], under 0.05 along [0 1 0], and next to nothing at right angles to both.", "Spins at the conduction edge: the band's two branches lie within 1 meV of each other. The edge lies 0.106 Å⁻¹ from the zone-boundary point k = (0.5, 0, 0), where time reversal makes them meet, and 31 meV lower than the band there. That is more than the splitting, so the edge has been moved by something else, and no linear coefficient describes it.", "The remaining notes are on the crystal's structure and ground state.", "Its volume ends 5% smaller than in the measured structure from which it began. The calculation leaves out thermal and zero-point expansion."]}, "run_times": {"this_property": ["r²SCAN single point, 2 runs (68 atoms): 11 s (16 k-points) and 44 s (72 k-points) on 16 vCPUs (AMD EPYC).", "r²SCAN single point with band energies, 2 runs (68 atoms, 16 k-points): 26 s (bands at 17 k-points) and 38 s (bands at 40 k-points) on 16 vCPUs (AMD EPYC).", "r²SCAN+SOC single point with band energies (68 atoms, 16 k-points, with a search for the band edges over many further k-points): 4.2 min on 16 vCPUs (AMD EPYC).", "Together these used 98 vCPU-minutes."]}}